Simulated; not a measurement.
{"formula": "CoAl", "space_group": "Pm-3m", "property": "relaxed structure and ground state", "method": {"name": "r²SCAN", "program": "VASP 6.6.1", "in_general": "The crystal is relaxed with density functional theory in VASP, a plane-wave PAW code, using r²SCAN, a meta-GGA functional, with spin. DFT starts from a learned potential's guess (PET-MAD or PET-OMat) where that lies near the starting structure, and from the starting structure too where the guess goes far. A few collinear magnetic orders are tried wherever a moment survives, and the relaxation keeps the starting symmetry unless such an order lowers it. All this is at 0 K, for perfectly ordered crystals, without zero-point energy, spin–orbit coupling, a Hubbard U or long-range dispersion forces. VASP gives the energies, forces and stresses, and our own optimiser moves the atoms and the cell, with the stress corrected for the finite cutoff.", "caveats": ["In our tests r²SCAN made most magnetic metals' net moments too large, a few by over half. A weak moment can be several times too large, and even a large one may not be real.", "r²SCAN puts the magnetic metals Cr, Fe and Co too low in energy beside many of their compounds, so one that has been made can seem unstable, most of all where that element is among its competing phases. In our tests, the formation energies of CoSb, Co₂P, Zr₂Co, HfCo₂, FeGe, FeSi and Cr₃Si lay about 0.1 to 0.2 eV per atom above measured ones, but those of Pt's alloys with Cr or Fe (CrPt₃, FePt, FePt₃ and Fe₃Pt) lay about as far below."]}, "notes": ["r²SCAN puts the magnetic metals Cr, Fe and Co too low in energy beside many of their compounds, so one that has been made can seem unstable, most of all where that element is among its competing phases. In our tests, the formation energies of CoSb, Co₂P, Zr₂Co, HfCo₂, FeGe, FeSi and Cr₃Si lay about 0.1 to 0.2 eV per atom above measured ones, but those of Pt's alloys with Cr or Fe (CrPt₃, FePt, FePt₃ and Fe₃Pt) lay about as far below.", "In our tests r²SCAN made most magnetic metals' net moments too large, a few by over half. A weak moment can be several times too large, and even a large one may not be real."], "values": {"volume_Å3_per_atom": 11.35, "density_g_per_cm3": 6.29, "formation_energy_eV_per_atom": -0.541, "cohesive_energy_eV_per_atom": 4.69, "band_gap_eV": 0.0, "magnetic_order": "antiferromagnetic", "net_spin_moment_μB_per_formula_unit": 0.0, "largest_atomic_spin_moment_μB": 0.6}, "structure": {"cell": {"a": 2.831}, "sites": [["Co", "1a", 0, 0, 0], ["Al", "1b", 0.5, 0.5, 0.5]], "relaxed_in": "r²SCAN", "starting_structure": "a calculated one from the Open Quantum Materials Database", "before_relaxation": {"space_group": "Pm-3m", "cell": {"a": 2.82}, "sites": [["Co", "1a", 0, 0, 0], ["Al", "1b", 0.5, 0.5, 0.5]]}}, "notes_on_the_results": {"notes": ["Relaxed CoAl: space group Pm-3m, 2 atoms in the primitive cell, 11.35 Å³ per atom, 6.29 g/cm³", "Neighbours: Co has 8 Al at 2.45 Å and 6 Co at 2.83 Å. Al has 8 Co at 2.45 Å and 6 Al at 2.83 Å.", "Formation energy: −0.541 eV per atom, from ferromagnetic fcc Co (space group Fm-3m, lower in r²SCAN than its usual form) and fcc Al (space group Fm-3m).", "Cohesive energy: 4.69 eV per atom, from free atoms. The elements' own are Co 4.70, Al 3.60. These all leave out spin–orbit coupling, which usually lowers a free atom's energy more than a bound one's, and so would probably lower the crystal's cohesive energy by up to about 0.05 eV per atom.", "Magnetism: antiferromagnetic, with no net moment. Spins are opposed in 2/3 of the Co–Co pairs at 2.83 Å and in 2/3 at 4.00 Å. The spins form alternating (110) layers, 2.0 Å apart. The moments within atomic spheres, whose radii are about 0.4 of each atom's shortest bond and so grow with it, are Co ±0.60 μB.", "This is the lowest state found from six collinear starts. On the structure relaxed from parallel spins, rougher runs with fewer k-points give the states these energies in meV per Co, by the share of Co–Co pairs that are opposed: this order (2/3 at 2.82 Å), −14.7; 1/3 at 2.82 Å (0.4 μB on Co), −12.1; half at 2.82 Å (0.4 μB on Co), −10.0; parallel (0.1 μB on Co), 0. With each relaxed and with the full k-points, this state lies 23 meV per Co below parallel spins. The list leaves out the state without moments, which lies at +0.9.", "This order strains the crystal by up to 1.7%, which is averaged out in the structure above.", "Band gap (r²SCAN): none, so it is a metal. Its electrons could fill whole bands, but these overlap the next by at least 1.61 eV. The density of states at the Fermi level, averaged over about 0.1 eV, is 0.18 per eV per atom."]}, "run_times": {"this_calculation": ["VASP, r²SCAN single point, 8 runs (light settings): from 13 s (2 atoms, 2,048 k-points) to 5.0 min (8 atoms, 512 k-points, spin-polarised) on 4 vCPUs (AMD EPYC), summing to 10 min.", "The learned potential PET-OMat, finite-difference Hessian to precondition DFT's relaxation, 6 runs: from 8 s to 10 s (both of those: 2 atoms) on 4 vCPUs (AMD EPYC), summing to 51 s.", "VASP, r²SCAN relaxation, 5 runs (spin-polarised): from 40 s (2 atoms, 2,048 k-points, 2 steps) to 2.2 min (4 atoms, 432 k-points, 3 steps) on 4 vCPUs (AMD EPYC), summing to 6.8 min.", "VASP, r²SCAN relaxation (4 atoms, 2,662 k-points, spin-polarised, 2 steps): 3.2 min on 16 vCPUs (Intel Xeon).", "VASP, r²SCAN single point with band energies (4 atoms, 2,662 k-points, bands at 239 k-points, spin-polarised): 2.8 min on 16 vCPUs (AMD EPYC).", "Together these used 2.8 vCPU-hours."]}}